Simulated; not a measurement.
{"molecule": "W(NH2)3", "what": "How triamidotungsten ionises, takes up an electron and breaks into ions, in the gas", "formula": "H6N3W", "ligands": {"NH2": "amido"}, "about": "Each species is calculated as one molecule in vacuum, in its lowest form found. Molecules are chosen to fill series, and some have never been made.", "series": ["The ions of M(NH2)3, in the gas", "The ions of WX3, in the gas", "The ions of WF₃₋ₙ(NH2)ₙ, in the gas", "The ions of WCl₃₋ₙ(NH2)ₙ, in the gas", "The ions of W(NH2)ₙ, in the gas", "Ions by the loss of NH2 from M(NH2)3, in the gas", "Ions by the loss of X from WX3, in the gas", "Ions by the loss of NH2 from W(NH2)ₙ, in the gas"], "method": {"program": "PySCF 2.15.1, with density fitting. Our own code converges most of its orbitals, by direct minimisation, moves the atoms, and does some of its sums in a faster order.", "structures": "Relaxed in ωB97X-D3(BJ) and def2-TZVP (def2-SVP on C and H past 12 atoms), with core potentials beyond Kr, and with diffuse s and p functions for an anion. Differences of its forces gave the harmonic vibrations. Hirshfeld's charges and spins rest on spherical, spin-restricted Hartree–Fock atoms in their ground configurations, with fractional fillings.", "search": "A neutral's shapes, conformers and spins were searched with the learned potential OrbMol-v2, and then with DFT. Each ion was relaxed in its likely spins, first in def2-SVP, from the neutral's structure, from forms that the potential proposed and, with up to 8 atoms, from stretched and bent ones. It's the lowest form that any start reached, even if its bonds changed. Other isomers weren't searched for, and may lie lower.", "energies": "Differences of single points on those structures, with all electrons and scalar relativity (X2C), in x2c-TZVPPall with diffuse s, p and d functions (on H, x2c-TZVPall with a diffuse s). Each electronic state is the lowest found in ωB97X-D3(BJ), and the other methods start from it. Open shells are unrestricted, and so is a singlet where that was found to lower it. The main method is ωB97M-V, whose VV10 term is added after convergence, and B2GP-PLYP is a double hybrid. Each species has the spin that is lowest in ωB97M-V, unless all three other functionals put another lower. PBE0, and r²SCAN more so, tend to spread a hole or an extra electron too widely, which makes such ions too stable. An anion counts only if it holds its electron, in ωB97M-V and at its own structure, since the energy of one that doesn't depends on the basis.", "CCSD(T)": "On BHandHLYP's determinant of the same state, in x2c-QZVPPall with diffuse s to f functions (on H, x2c-TZVPPall with diffuse s and p). The empty orbitals are cut to the natural ones with fillings over about 10⁻⁴, and MP2 adds the rest. The valence is correlated, with the outer core of groups 1 to 12 and the filled d shell of groups 13 and 14. It isn't extrapolated to a complete basis.", "shared_terms": "Every method's value includes the same spin–orbit shift, from two-component X2C with Boettger's screening, in a split-valence basis, with 30% exact and 70% non-collinear Slater exchange, whose spin part is scaled where a transition metal's spin would otherwise change. In tests that scaling itself lowered a state by up to 0.14 eV (2% of an ionisation energy), and which states had it isn't recorded. The shift can also miss much of a degenerate level's lowering, which matters most in small radicals of heavy metals. Adiabatic values and thresholds are for 0 K, with the same unscaled zero-point energies. Vertical ones have none. An affinity is positive where the anion lies below the neutral.", "neutrals_whose_search_was_refined_in_PBE0-D3(BJ)_in_dft": ["NH2"]}, "checks_against_measurements": ["On 24 measured vertical ionisation energies of transition metals' compounds (d⁰ and d¹⁰ halides and oxides, metallocenes and two carbonyls), ωB97M-V is off by a mean of 0.22 eV (2.3%), which passes the limit of 5% that was set beforehand, as do its trends. It had no case like this one, so this counts as unchecked.", "On 23 measured adiabatic ionisation energies of transition metals' compounds (small oxides, carbonyls, Cp compounds and three monofluorides), ωB97M-V is off by a mean of 0.22 eV (2.9%), which passes the limit of 5% that was set beforehand, as do its trends. It had no case like this one, so this counts as unchecked.", "On 36 measured adiabatic electron affinities of transition metals' compounds (mostly oxides and carbonyls, with only two halides), ωB97M-V is off by a mean of 0.20 eV (9.8%), which passes the limit of 12% that was set beforehand, as do its trends. It had no case like this one, so this counts as unchecked.", "On 14 measured vertical detachment energies (two thirds of them of metal halides' closed-shell anions), ωB97M-V is off by a mean of 0.13 eV (2.7%), but that is too few to judge. It gave no value for 1 more. Its mean signed error is -2.0%, and its largest is 0.22 eV. Its differences between related molecules are 17% off, and 5 of the 5 that are clearly not zero have the right sign. The other methods' mean errors are PBE0-D3(BJ) 11.1% on 14, r²SCAN-D4 15.0% on 14, B2GP-PLYP-D3(BJ) 5.4% on 14, CCSD(T) 1.2% on 14.", "On 16 measured thresholds of dissociative ionisation (of halomethanes, three hydrides and three carbonyls), ωB97M-V is off by a mean of 0.25 eV (2.1%), which passes the limit of 3% that was set beforehand, as do its trends. It had no case like this one, so this counts as unchecked.", "Vertical affinities and the other thresholds have no check of their own."], "check_of_the_search": "120 of these molecules, of up to 25 atoms, were drawn at random and calculated again from other starts, with twice the search. Of 63 main-group ones, 59 kept their ionisation energies and adiabatic affinity within 0.05 eV (about 0.5% of an ionisation energy), and in 1 a value changed by over 0.2 eV or only one search found the ion. Of 57 with a transition metal, 54 kept their ionisation energies and adiabatic affinity within 0.05 eV (about 0.5% of an ionisation energy), and in none a value changed by over 0.2 eV or only one search found the ion.", "check_in_a_second_code": "Psi4 1.11 repeated ωB97M-V's single points for 56 small molecules drawn at random, from its own first guess and with no search for the electronic state. Of 99 adiabatic ionisation energies and affinities, 88 agree within 0.02 eV (about 0.2% of an ionisation energy, or 1% of an affinity), and 9 differ by over 0.1 eV. In 8 of those Psi4's total energies are the higher, as they would be if it stopped in a higher state. The median difference is 0.3 meV. ", "doubts": ["Some of these results are doubtful; see the notes after them."], "ionisation": {"vertical_ionisation_energy": {"eV": {"ωB97M-V": 7.33, "PBE0-D3(BJ)": 7.37, "r²SCAN-D4": 7.28, "B2GP-PLYP-D3(BJ)": 7.28, "CCSD(T)": 7.4}, "agreement": "They agree on its sign, and span 0.12 eV (2% of ωB97M-V's).", "of_which_eV": {"spin–orbit": -0.19}}, "adiabatic_ionisation_energy": {"eV": {"ωB97M-V": 6.24, "PBE0-D3(BJ)": 6.2, "r²SCAN-D4": 6.06, "B2GP-PLYP-D3(BJ)": 6.15, "CCSD(T)": 6.28}, "agreement": "They agree on its sign, and span 0.22 eV (4% of ωB97M-V's).", "of_which_eV": {"zero-point": 0.05, "spin–orbit": -0.04}}, "the_ion's_relaxation_from_the_neutral's_structure_in_ωB97M-V_eV": -1.29, "the_orbital_that_is_emptied_in_ωB97M-V": {"percent_on": {"W 5d": 92, "H 1s": 6}, "rms_radius_Å": 1.3, "without_that_electron_it_is_a": "triplet"}}, "attachment": {"vertical_electron_affinity": {"eV": {"ωB97M-V": 0.27, "PBE0-D3(BJ)": 0.21, "r²SCAN-D4": 0.27, "B2GP-PLYP-D3(BJ)": 0.19, "CCSD(T)": 0.43}, "agreement": "They agree on its sign, and span 0.24 eV (89% of ωB97M-V's).", "of_which_eV": {"spin–orbit": 0.0}}, "adiabatic_electron_affinity": {"eV": {"ωB97M-V": 0.32, "PBE0-D3(BJ)": 0.25, "r²SCAN-D4": 0.31, "B2GP-PLYP-D3(BJ)": 0.24, "CCSD(T)": 0.49}, "agreement": "They agree on its sign, and span 0.25 eV (78% of ωB97M-V's).", "of_which_eV": {"zero-point": 0.06, "spin–orbit": -0.01}}, "anion's_vertical_detachment_energy": {"eV": {"ωB97M-V": 0.3, "PBE0-D3(BJ)": 0.24, "r²SCAN-D4": 0.29, "B2GP-PLYP-D3(BJ)": 0.22, "CCSD(T)": 0.45}, "agreement": "They agree on its sign, and span 0.23 eV (77% of ωB97M-V's).", "of_which_eV": {"spin–orbit": 0.0}}, "the_ion's_relaxation_from_the_neutral's_structure_in_ωB97M-V_eV": 0.0, "the_extra_electron's_orbital_in_the_relaxed_anion_in_ωB97M-V": {"percent_on": {"W 5d": 40, "W 6s": 36, "beyond the free atoms' filled and partly filled shells": 17}, "rms_radius_Å": 2.8, "without_that_electron_it_is_a": "quartet"}}, "breaking": {"a_threshold_is": "The least energy that an electron has to bring, for two parts at rest in their lowest forms. An ion can appear later than that, since no barrier or rate of breaking is calculated, and attachment happens only at the molecule's resonances, which aren't calculated either. A negative threshold means that the step gives out energy. To break a bond into neutrals or an ion pair, an electron usually has to excite the molecule first, which can take several eV more than the energy given. Only the breaks that are listed were calculated, and another, such as one within a ligand or the loss of H2 or HX, may need less.", "breaks": [{"parts": [{"species": "W(NH2)2", "name": "diamidotungsten", "spins": {"W(NH2)2": "quintet", "W(NH2)2⁺": "quartet", "W(NH2)2⁻": "quartet"}, "in_ωB97M-V_eV": {"adiabatic ionisation energy": 6.47, "adiabatic electron affinity": 0.83}}, {"species": "NH2", "name": "amino radical", "spins": {"NH2": "doublet", "NH2⁺": "triplet", "NH2⁻": "singlet"}, "in_ωB97M-V_eV": {"adiabatic ionisation energy": 11.11, "adiabatic electron affinity": 0.67}}], "thresholds": [{"bond dissociation energy at 0 K": "W(NH2)3 → W(NH2)2 + NH2", "eV": {"ωB97M-V": 4.18, "PBE0-D3(BJ)": 4.08, "r²SCAN-D4": 4.03, "B2GP-PLYP-D3(BJ)": 4.2, "CCSD(T)": 4.09}, "agreement": "They agree on its sign, and span 0.17 eV (4% of ωB97M-V's).", "of_which_eV": {"zero-point": -0.16, "spin–orbit": 0.03}}, {"dissociative ionisation": "e⁻ + W(NH2)3 → W(NH2)2⁺ + NH2 + 2 e⁻", "eV": {"ωB97M-V": 10.65, "PBE0-D3(BJ)": 10.56, "r²SCAN-D4": 10.41, "B2GP-PLYP-D3(BJ)": 10.61, "CCSD(T)": 10.63}, "agreement": "They agree on its sign, and span 0.24 eV (2% of ωB97M-V's).", "of_which_eV": {"zero-point": -0.16, "spin–orbit": -0.02}, "dissociation_energy_of_W(NH2)3⁺_into_these_in_ωB97M-V_eV": 4.41}, {"dissociative ionisation": "e⁻ + W(NH2)3 → W(NH2)2 + NH2⁺ + 2 e⁻", "eV": {"ωB97M-V": 15.28, "PBE0-D3(BJ)": 15.18, "r²SCAN-D4": 15.11, "B2GP-PLYP-D3(BJ)": 15.28, "CCSD(T)": 15.21}, "agreement": "They agree on its sign, and span 0.17 eV (1% of ωB97M-V's).", "of_which_eV": {"zero-point": -0.22, "spin–orbit": 0.03}, "dissociation_energy_of_W(NH2)3⁺_into_these_in_ωB97M-V_eV": 9.04}, {"dissociative attachment": "e⁻ + W(NH2)3 → W(NH2)2⁻ + NH2", "eV": {"ωB97M-V": 3.35, "PBE0-D3(BJ)": 3.55, "r²SCAN-D4": 3.57, "B2GP-PLYP-D3(BJ)": 3.46, "CCSD(T)": 3.24}, "agreement": "They agree on its sign, and span 0.33 eV (10% of ωB97M-V's).", "of_which_eV": {"zero-point": -0.21, "spin–orbit": 0.04}, "dissociation_energy_of_W(NH2)3⁻_into_these_in_ωB97M-V_eV": 3.67}, {"dissociative attachment": "e⁻ + W(NH2)3 → W(NH2)2 + NH2⁻", "eV": {"ωB97M-V": 3.51, "PBE0-D3(BJ)": 3.54, "r²SCAN-D4": 3.5, "B2GP-PLYP-D3(BJ)": 3.55, "CCSD(T)": 3.36}, "agreement": "They agree on its sign, and span 0.19 eV (5% of ωB97M-V's).", "of_which_eV": {"zero-point": -0.17, "spin–orbit": 0.03}, "dissociation_energy_of_W(NH2)3⁻_into_these_in_ωB97M-V_eV": 3.83}, {"ion pair": "e⁻ + W(NH2)3 → W(NH2)2⁺ + NH2⁻ + e⁻", "eV": {"ωB97M-V": 9.98, "PBE0-D3(BJ)": 10.02, "r²SCAN-D4": 9.88, "B2GP-PLYP-D3(BJ)": 9.96, "CCSD(T)": 9.9}, "agreement": "They agree on its sign, and span 0.14 eV (1% of ωB97M-V's).", "of_which_eV": {"zero-point": -0.17, "spin–orbit": -0.02}}]}], "notes": ["In ωB97M-V the lowest dissociative ionisation here is e⁻ + W(NH2)3 → W(NH2)2⁺ + NH2 + 2 e⁻, at 10.65 eV. It's the lowest in the other methods too.", "In ωB97M-V the lowest dissociative attachment here is e⁻ + W(NH2)3 → W(NH2)2⁻ + NH2, at 3.35 eV. Another is lower in r²SCAN-D4."]}, "structures": [{"species": "W(NH2)3", "spin": "quartet", "⟨S²⟩_in_ωB97M-V": 3.76, "spins_relaxed": ["doublet", "quartet"], "electronic_energies_of_other_low_spins_over_this_one_eV": {"doublet": {"ωB97M-V": 0.21, "PBE0-D3(BJ)": 0.39, "r²SCAN-D4": 0.3, "B2GP-PLYP-D3(BJ)": 0.18}}, "starts_relaxed": {"by the learned potential": 66, "by DFT": 3}, "in_ωB97X-D3(BJ)": {"parts": [{"part": "W", "count": 1, "Hirshfeld_charge_e": 0.47, "Hirshfeld_spin": 2.72}, {"part": "NH2", "count": 3, "distances_Å": {"W–N": 1.97}, "Hirshfeld_charge_e": -0.16, "Hirshfeld_spin": 0.09}], "angles_degrees": {"N–W–N": [120]}, "zero_point_energy_eV": 2.046, "atoms_Å": "W 0.000 0.000 0.000; N 1.466 0.358 -1.266; H 1.802 1.276 -1.523; H 1.996 -0.349 -1.757; N 0.380 -0.175 1.925; H 0.625 -1.037 2.393; H 0.360 0.582 2.594; N -1.847 -0.182 -0.659; H -2.502 0.580 -0.773; H -2.284 -1.051 -0.935"}}, {"species": "W(NH2)3⁺", "spin": "triplet", "⟨S²⟩_in_ωB97M-V": 2.01, "spins_relaxed": ["singlet", "triplet", "quintet"], "electronic_energies_of_other_low_spins_over_this_one_eV": {"singlet": {"ωB97M-V": 0.1, "PBE0-D3(BJ)": 0.27, "r²SCAN-D4": 0.26, "B2GP-PLYP-D3(BJ)": 0.1}}, "starts_relaxed": {"by the learned potential": 60, "by DFT": 5}, "in_ωB97X-D3(BJ)": {"parts": [{"part": "W", "count": 1, "Hirshfeld_charge_e": 0.81, "Hirshfeld_spin": 1.85}, {"part": "NH2", "count": 2, "distances_Å": {"W–N": 1.901}, "Hirshfeld_charge_e": 0.08, "Hirshfeld_spin": 0.03}, {"part": "NH2", "count": 1, "distances_Å": {"W–N": 1.897}, "Hirshfeld_charge_e": 0.04, "Hirshfeld_spin": 0.08}], "angles_degrees": {"N–W–N": [112, 128]}, "zero_point_energy_eV": 2.093, "atoms_Å": "W 0.000 0.000 0.000; N 1.175 0.729 -1.305; H 1.959 1.349 -1.133; H 1.005 0.647 -2.304; N 0.090 0.172 1.892; H -0.615 -0.215 2.513; H 0.740 0.749 2.415; N -1.790 -0.079 -0.622; H -2.422 0.711 -0.700; H -2.241 -0.940 -0.914"}}, {"species": "W(NH2)3⁻", "spin": "triplet", "⟨S²⟩_in_ωB97M-V": 2.14, "spins_relaxed": ["singlet", "triplet", "quintet"], "electronic_energies_of_other_low_spins_over_this_one_eV": {"singlet": {"ωB97M-V": 0.42, "PBE0-D3(BJ)": 0.47, "r²SCAN-D4": 0.41, "B2GP-PLYP-D3(BJ)": 0.2, "note": "This is a mixture of spins (⟨S²⟩ is 1.01 in ωB97M-V), so the pure singlet's gap may differ much. It's probably about twice as large."}}, "starts_relaxed": {"by the learned potential": 84, "by DFT": 6}, "in_ωB97X-D3(BJ)": {"parts": [{"part": "W", "count": 1, "Hirshfeld_charge_e": -0.07, "Hirshfeld_spin": 1.9}, {"part": "NH2", "count": 3, "distances_Å": {"W–N": 1.986}, "Hirshfeld_charge_e": -0.31, "Hirshfeld_spin": 0.03}], "angles_degrees": {"N–W–N": [120]}, "zero_point_energy_eV": 1.988, "atoms_Å": "W 0.000 0.000 0.000; N 1.485 0.357 -1.270; H 1.799 1.280 -1.538; H 2.023 -0.364 -1.733; N 0.376 -0.184 1.942; H 0.600 -1.059 2.398; H 0.367 0.583 2.601; N -1.861 -0.174 -0.672; H -2.508 0.597 -0.769; H -2.282 -1.047 -0.962"}}], "notes_on_the_results": {"doubts": ["The singlet of W(NH2)3⁺ lies too close to its triplet to be sure of its spin.", "In the reference determinant of CCSD(T), W(NH2)3⁻ is a mixture of spins (⟨S²⟩ is 2.36, against 2.00 for a pure triplet), which makes CCSD(T) and B2GP-PLYP-D3(BJ) less sure.", "The methods disagree on the spin of W(NH2)2: the triplet is lower in ωB97M-V, by up to 0.04 eV. The relaxed W(NH2)2 is taken as the quintet in every method.", "In the reference determinant of CCSD(T), W(NH2)3⁻ at the neutral's structure is a mixture of spins (⟨S²⟩ is 2.38, against 2.00 for a pure triplet), which makes CCSD(T) and B2GP-PLYP-D3(BJ) less sure."]}, "run_times": ["search over shapes, conformers and spins, with the learned potential OrbMol-v2, 2 runs (7 to 10 atoms): 29 to 48 s each on 4 vCPUs (AMD EPYC).", "ωB97X-D3(BJ) relaxations of a neutral species, with its vibrations, and its single points in four functionals and with spin–orbit coupling, and its ions at that structure, its Hartree–Fock orbitals and its dipole in small fields, in PySCF, 3 runs (3 to 10 atoms): 36 to 1,570 s each on 4 vCPUs (AMD EPYC).", "CCSD(T) in a quadruple-zeta basis, in PySCF, 6 runs (10 atoms): 698 to 1,085 s each on 16 vCPUs (AMD EPYC).", "search over the ions' shapes, conformers and spins, with the learned potential OrbMol-v2, 3 runs (3 to 10 atoms): 16 to 88 s each on 4 vCPUs (AMD EPYC, Intel Xeon).", "ωB97X-D3(BJ) relaxations of a cation, with its vibrations, and its single points in four functionals and with spin–orbit coupling, in PySCF, 3 runs (3 to 10 atoms): 22 to 1,176 s each on 4 vCPUs (AMD EPYC, Intel Xeon).", "ωB97X-D3(BJ) relaxations of an anion, with its vibrations, and its single points in four functionals and with spin–orbit coupling, in PySCF, 3 runs (3 to 10 atoms): 26 to 1,291 s each on 4 vCPUs (AMD EPYC, Intel Xeon).", "CCSD(T) in a quadruple-zeta basis, in PySCF, 6 runs (7 atoms): 325 to 701 s each on 8 vCPUs (AMD EPYC).", "CCSD(T) in a quadruple-zeta basis, in PySCF, 3 runs (3 atoms): 9 to 10 s each on 4 vCPUs (AMD EPYC)."]}